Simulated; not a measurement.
{"material": "amorphous SiO₂/largely crystalline HfO₂ with an oxide layer of 50% Ga and 50% Tc", "family": "dipole layers between amorphous silica and largely crystalline hafnia", "design": {"dopant": "Ga", "codopant": "Tc", "share": 50}, "added_cations_1e14_per_cm2": {"Ga": 3.63, "Tc": 3.63}, "method": "Learned potentials made this structure. NEP89 quenched the two films, and PET-MAD relaxed them, and then, with every mass set to 25 u, melted the middle of the stack at 5000 K, held it at 3200 K for 4.5 ps, cooled it to 1400 K in 9 ps and then to 100 K, and relaxed it. r²SCAN at 500 eV (PAW, Γ point, dipole correction) then relaxed it for up to 12 steps, towards 0.12 eV/Å. Atoms tagged 0 stayed where the potentials put them, and those tagged 2 moved as one body. The undoped stacks' and crystalline oxides' values were calculated beforehand in the DFT code, with the same PAW files. A threshold shift is the vacuum step of a blank, which is the same stack with a layer of HfO₂, less this stack's. In trials with Tc alone, no chain of bonds joined the silica to the hafnia in 8 of 11 cells. The shift of such a cell is that of two separate faces with the oxide between them, and not of a bonded gate stack.", "check_against_measurements": "This method missed its check: for six elements, differences between mean shifts were 0.32 V off, where 0.25 was allowed and predicting no change gives 0.44. That supports a large change's direction, and not its size. The other quantities are unchecked. No measured shift was compared for Ga. No measured shift was compared for Tc.", "limits": "There is no silicon channel, gate metal or fixed charge, and the layer was put at the interface by hand. The potentials have no explicit long-range electrostatics. PET-MAD's energies favour large dipoles more than r²SCAN's do, so it probably exaggerates differences between layers. The slab's free faces can set its gap. The melt's height is fixed by an assumed volume for each oxide, which the added thickness mostly repeats.", "note": "This is one small glass. Its step scatters from glass to glass by 0.6 to 1.2 V, depending on the layer, so only the mean of many is a prediction. A state's shares are as the DFT code divides it among the atoms, and another division would give other shares.", "zero_of_the_shifts": "The blank only adds HfO₂ to HfO₂, which should shift nothing, yet its vacuum step lies 0.26 ± 0.05 V from that of the stack with no layer, for an unknown cause. So the zero of these shifts is unsure by about that much, and those from the blank were mostly more negative than the measured ones. This layer's mean shift is negative from the blank and positive from the stack with no layer, so the calculation doesn't show which way it moves a threshold.", "threshold_shift_of_all_cells_V": {"mean": -0.066, "standard_error": 0.079, "cells": 108, "mean_from_the_stack_with_no_layer": 0.228}, "r2SCAN": {"vacuum_step_hafnia_less_silica_eV": -1.789, "slab_gap_eV": 0.697, "highest_filled_state_shares": {"Si": 0.01, "O": 0.94, "Hf": 0.0, "Tc": 0.01, "Ga": 0.04}, "lowest_empty_state_shares": {"Si": 0.01, "O": 0.48, "Hf": 0.02, "Tc": 0.49, "Ga": 0.0}, "threshold_shift_V": 0.095, "largest_force_left_eV_per_angstrom": 0.566, "dopants": {"Ga": {"effective_coordination_number": 3.69, "oxygen_bond_angstrom": 1.843, "share_of_its_oxygens_on_Si": 0.29, "share_of_its_oxygens_on_Hf": 0.43}, "Tc": {"effective_coordination_number": 4.06, "oxygen_bond_angstrom": 1.737, "share_of_its_oxygens_on_Si": 0.06, "share_of_its_oxygens_on_Hf": 0.47}}, "Si_O_Si_bridges": 44, "oxygens_on_one_Si": 8, "O_O_bonds": 0}, "structure_from_the_learned_potentials": {"cell_angstrom": [10.5, 10.5, 31.0], "elements": "Si O O O O O Si O O O O O Si Si O Si O O O Si O O O Si O Si Si Si O O Si Si O Si Si Si O O O Si Si O Si O O Si O O O O O Si O Si O O O O Si O Si O Si O O O O O O O O O O O O O O O Hf Hf O O O O O Hf Hf Hf Hf O O O O O O O Hf O Hf Hf O Hf O Hf Hf O O O O O Hf O O O O O O Hf O O O Hf O O Hf Hf O Hf O O Hf O Hf Hf O Hf O O O O O O Hf Hf O O O O Tc Tc O Ga O O O O O O Ga O O O Ga O O Tc O O Tc O O Ga", "tags": "1101111100111111100001001000011101100010000010000010101010100010111001111112221212212121112122112122222122211121121221121211111222122122111222111111111111111111111111111111", "positions_angstrom": [[10.206, 2.0, 12.122], [4.112, 5.661, 13.167], [5.498, 1.942, 8.026], [5.072, 7.333, 11.685], [8.894, 1.268, 12.69], [3.464, 8.157, 9.924], [2.544, 6.848, 9.65], [2.967, 2.176, 14.82], [8.62, 5.064, 6.926], [3.021, 6.167, 8.233], [3.736, 1.2, 12.663], [7.844, 3.811, 10.961], [4.872, 8.5, 10.635], [6.518, 3.306, 11.767], [7.076, 6.005, 12.145], [10.31, 5.126, 12.928], [9.492, 5.491, 14.252], [2.45, 4.68, 6.024], [6.457, 4.384, 8.255], [3.416, 8.642, 6.487], [3.221, 0.674, 7.666], [8.14, 5.944, 9.513], [1.993, 8.897, 7.283], [6.089, 3.212, 7.204], [4.12, 0.507, 19.589], [8.752, 9.887, 7.548], [2.376, 6.126, 6.718], [6.188, 8.374, 8.038], [5.011, 3.895, 6.2], [3.762, 1.488, 10.097], [2.718, 5.154, 12.393], [4.639, 0.996, 11.372], [9.232, 0.253, 6.249], [8.172, 5.413, 11.045], [2.424, 6.562, 18.903], [0.744, 7.982, 7.81], [3.233, 3.182, 8.019], [9.786, 8.64, 7.721], [1.064, 7.471, 9.337], [7.53, 5.58, 8.042], [8.826, 3.444, 6.828], [0.48, 1.343, 7.866], [0.002, 1.269, 6.307], [3.533, 9.895, 5.457], [2.676, 5.779, 10.866], [3.462, 3.5, 6.42], [7.404, 2.807, 6.356], [4.726, 8.61, 7.421], [8.807, 0.345, 8.868], [3.287, 2.171, 5.513], [5.327, 4.395, 11.373], [3.953, 1.818, 8.568], [1.109, 1.458, 12.824], [2.821, 0.724, 6.06], [2.676, 3.551, 12.455], [9.991, 2.781, 5.9], [6.028, 1.824, 11.298], [9.069, 2.975, 8.37], [5.438, 5.845, 12.135], [6.768, 6.92, 7.62], [9.789, 1.638, 8.927], [0.836, 6.633, 6.88], [2.542, 2.126, 13.246], [7.237, 9.408, 7.374], [4.907, 9.925, 11.331], [10.287, 1.851, 10.468], [10.256, 3.554, 12.598], [3.229, 7.18, 5.806], [1.272, 0.677, 5.546], [9.613, 5.828, 11.635], [1.348, 5.668, 13.093], [6.125, 8.505, 9.62], [2.819, 7.341, 17.389], [3.738, 5.234, 21.873], [6.679, 1.527, 18.352], [10.111, 5.3, 25.494], [2.054, 5.306, 25.533], [7.622, 3.558, 23.725], [5.018, 3.591, 21.292], [0.906, 0.05, 25.114], [0.643, 0.709, 16.308], [10.148, 3.55, 23.536], [2.055, 8.799, 25.533], [4.826, 5.047, 17.701], [4.855, 5.312, 25.475], [10.297, 10.318, 21.458], [3.486, 8.804, 23.999], [10.323, 3.768, 21.475], [4.832, 6.869, 21.454], [0.968, 5.326, 21.477], [4.857, 1.811, 25.477], [0.955, 8.794, 21.815], [10.148, 7.052, 23.537], [4.896, 7.056, 23.516], [8.95, 3.644, 20.003], [6.432, 7.286, 20.205], [8.739, 5.308, 24.021], [6.217, 5.261, 21.613], [8.738, 1.808, 24.021], [0.906, 7.052, 25.115], [7.624, 7.06, 23.725], [6.146, 0.06, 25.108], [4.855, 8.809, 25.473], [6.438, 3.638, 17.659], [0.907, 3.551, 25.116], [2.368, 0.052, 23.715], [4.895, 3.555, 23.52], [5.133, 7.16, 16.008], [3.874, 3.21, 19.515], [8.964, 5.336, 21.941], [6.148, 3.559, 25.108], [7.952, 3.867, 16.467], [8.858, 8.839, 21.803], [7.295, 5.309, 25.538], [3.681, 1.809, 21.774], [2.37, 3.555, 23.718], [10.111, 8.808, 25.493], [7.92, 8.814, 19.794], [2.142, 5.068, 18.409], [2.057, 1.801, 25.533], [4.197, 8.808, 21.81], [6.148, 7.059, 25.105], [0.758, 8.737, 17.278], [4.283, 0.114, 16.666], [3.295, 3.764, 17.425], [7.741, 5.384, 20.266], [6.717, 10.252, 20.574], [3.487, 1.804, 24.001], [7.298, 1.811, 25.543], [7.62, 0.061, 23.727], [5.626, 6.96, 18.224], [7.295, 8.811, 25.539], [3.486, 5.307, 24.001], [5.008, 0.163, 21.439], [2.367, 7.055, 23.714], [8.738, 8.81, 24.019], [6.514, 3.671, 19.72], [3.954, 6.81, 19.529], [1.494, 2.804, 20.653], [4.894, 0.058, 23.52], [10.115, 1.801, 25.489], [10.146, 0.048, 23.534], [0.063, 7.08, 21.341], [7.769, 1.753, 20.151], [9.945, 6.248, 16.931], [1.525, 0.378, 20.253], [0.193, 3.454, 16.088], [4.923, 2.818, 16.595], [2.6, 1.706, 19.814], [3.429, 6.839, 15.787], [9.03, 7.036, 19.951], [7.497, 1.615, 13.834], [2.237, 1.974, 18.123], [6.833, 3.266, 13.34], [9.236, 1.751, 21.82], [9.579, 8.455, 15.19], [9.098, 0.008, 19.814], [2.704, 7.804, 14.651], [5.43, 0.148, 18.007], [6.276, 1.958, 21.549], [2.913, 5.171, 15.743], [6.066, 0.77, 14.471], [9.344, 4.817, 15.874], [9.449, 1.865, 18.092], [7.171, 5.748, 18.253], [9.839, 8.017, 16.781], [8.667, 1.413, 15.423], [1.295, 7.306, 19.672], [9.959, 1.868, 16.475], [6.103, 8.934, 18.31], [8.549, 8.662, 17.762], [4.592, 1.335, 15.352]]}, "structure_after_r2SCAN": {"cell_angstrom": [10.5, 10.5, 31.0], "elements": "Si O O O O O Si O O O O O Si Si O Si O O O Si O O O Si O Si Si Si O O Si Si O Si Si Si O O O Si Si O Si O O Si O O O O O Si O Si O O O O Si O Si O Si O O O O O O O O O O O O O O O Hf Hf O O O O O Hf Hf Hf Hf O O O O O O O Hf O Hf Hf O Hf O Hf Hf O O O O O Hf O O O O O O Hf O O O Hf O O Hf Hf O Hf O O Hf O Hf Hf O Hf O O O O O O Hf Hf O O O O Tc Tc O Ga O O O O O O Ga O O O Ga O O Tc O O Tc O O Ga", "tags": "1101111100111111100001001000011101100010000010000010101010100010111001111112221212212121112122112122222122211121121221121211111222122122111222111111111111111111111111111111", "positions_angstrom": [[10.31, 2.054, 12.029], [4.106, 5.772, 13.22], [5.498, 1.942, 8.026], [5.027, 7.433, 11.736], [9.004, 1.352, 12.611], [3.475, 8.19, 9.902], [2.558, 6.88, 9.629], [3.0, 2.217, 14.822], [8.62, 5.064, 6.926], [3.021, 6.167, 8.233], [3.8, 1.275, 12.703], [7.841, 3.906, 11.041], [4.869, 8.552, 10.62], [6.518, 3.369, 11.818], [7.08, 6.136, 12.142], [10.32, 5.153, 12.829], [9.426, 5.277, 14.141], [2.45, 4.68, 6.024], [6.457, 4.384, 8.255], [3.416, 8.642, 6.487], [3.221, 0.674, 7.666], [8.13, 5.971, 9.507], [1.993, 8.897, 7.283], [6.089, 3.212, 7.204], [4.246, 0.131, 19.181], [8.752, 9.887, 7.548], [2.376, 6.126, 6.718], [6.188, 8.374, 8.038], [5.011, 3.895, 6.2], [3.755, 1.546, 10.116], [2.714, 5.234, 12.382], [4.67, 1.061, 11.368], [9.232, 0.253, 6.249], [8.168, 5.508, 11.049], [2.546, 6.002, 18.491], [0.744, 7.982, 7.81], [3.233, 3.182, 8.019], [9.786, 8.64, 7.721], [1.07, 7.48, 9.342], [7.53, 5.58, 8.042], [8.826, 3.444, 6.828], [0.48, 1.343, 7.866], [0.002, 1.269, 6.307], [3.533, 9.895, 5.457], [2.74, 5.829, 10.865], [3.462, 3.5, 6.42], [7.404, 2.807, 6.356], [4.726, 8.61, 7.421], [8.807, 0.345, 8.868], [3.287, 2.171, 5.513], [5.327, 4.484, 11.483], [3.953, 1.818, 8.568], [1.178, 1.515, 12.798], [2.821, 0.724, 6.06], [2.749, 3.635, 12.497], [9.991, 2.781, 5.9], [6.034, 1.92, 11.259], [9.069, 2.975, 8.37], [5.457, 5.964, 12.165], [6.768, 6.92, 7.62], [9.789, 1.638, 8.927], [0.836, 6.633, 6.88], [2.578, 2.2, 13.232], [7.237, 9.408, 7.374], [4.9, 9.993, 11.272], [10.385, 1.828, 10.416], [10.418, 3.631, 12.335], [3.229, 7.18, 5.806], [1.272, 0.677, 5.546], [9.607, 5.948, 11.612], [1.332, 5.754, 13.038], [6.132, 8.491, 9.627], [3.081, 6.914, 17.077], [3.837, 4.824, 21.538], [6.812, 1.129, 18.054], [10.232, 4.886, 25.142], [2.175, 4.892, 25.181], [7.743, 3.144, 23.373], [5.122, 3.191, 21.016], [1.027, -0.364, 24.762], [0.695, 0.411, 15.716], [10.27, 3.135, 23.185], [2.176, 8.385, 25.181], [4.888, 4.648, 17.074], [4.977, 4.898, 25.123], [10.452, 9.917, 21.106], [3.608, 8.39, 23.647], [10.376, 3.338, 21.109], [4.919, 6.458, 21.104], [1.054, 4.883, 21.181], [4.978, 1.397, 25.125], [1.074, 8.353, 21.34], [10.269, 6.638, 23.185], [5.018, 6.642, 23.165], [8.939, 3.208, 19.664], [6.487, 6.881, 19.826], [8.86, 4.893, 23.669], [6.328, 4.891, 21.336], [8.86, 1.393, 23.669], [1.028, 6.638, 24.764], [7.745, 6.645, 23.374], [6.268, -0.354, 24.757], [4.977, 8.395, 25.121], [6.512, 3.294, 17.364], [1.029, 3.137, 24.764], [2.489, -0.362, 23.363], [5.017, 3.141, 23.168], [5.267, 6.872, 15.551], [3.953, 2.796, 19.31], [9.054, 4.923, 21.569], [6.27, 3.144, 24.756], [8.192, 3.396, 16.34], [8.982, 8.433, 21.448], [7.417, 4.895, 25.186], [3.76, 1.419, 21.456], [2.492, 3.141, 23.366], [10.232, 8.394, 25.141], [8.007, 8.406, 19.487], [2.285, 4.554, 17.85], [2.179, 1.387, 25.181], [4.272, 8.392, 21.449], [6.27, 6.645, 24.754], [0.984, 8.437, 16.871], [4.43, -0.358, 16.269], [3.329, 3.364, 16.596], [7.783, 5.0, 19.937], [6.766, 9.802, 20.246], [3.609, 1.39, 23.649], [7.42, 1.397, 25.191], [7.741, -0.353, 23.375], [5.644, 6.556, 17.825], [7.417, 8.396, 25.187], [3.608, 4.892, 23.649], [5.034, -0.239, 21.056], [2.489, 6.64, 23.362], [8.859, 8.396, 23.668], [6.482, 3.357, 19.383], [4.05, 6.219, 19.183], [1.447, 2.511, 20.017], [5.016, -0.357, 23.168], [10.237, 1.387, 25.138], [10.268, -0.366, 23.182], [0.165, 6.629, 20.96], [7.86, 1.306, 19.84], [10.12, 5.972, 16.712], [1.744, 0.09, 19.998], [0.27, 3.11, 15.673], [5.082, 2.326, 16.311], [2.703, 1.444, 19.36], [3.557, 6.591, 15.366], [9.092, 6.618, 19.599], [7.563, 1.523, 13.687], [2.424, 1.604, 17.646], [6.832, 3.212, 13.387], [9.378, 1.354, 21.485], [9.673, 8.102, 14.894], [9.182, -0.371, 19.51], [2.773, 7.758, 14.487], [5.494, -0.233, 17.717], [6.37, 1.536, 21.197], [2.852, 4.987, 15.284], [6.141, 0.538, 14.023], [9.457, 4.513, 15.739], [9.8, 1.439, 17.776], [7.197, 5.36, 17.877], [10.026, 7.73, 16.478], [8.593, 1.01, 15.281], [1.375, 6.713, 19.236], [10.023, 1.526, 16.113], [6.178, 8.523, 17.92], [8.767, 8.378, 17.488], [4.75, 0.932, 15.065]]}, "run_times": ["melt and quench of 2 cells with the learned potential PET-MAD, 64 runs (172 atoms): 3,094 to 6,171 s each on 4 vCPUs (AMD EPYC, Intel Xeon).", "r²SCAN relaxation, 128 runs (172 atoms): 133 to 1,219 s each on 16 vCPUs (AMD EPYC, Intel Xeon).", "HSE06 single point, 4 runs (172 atoms): 680 to 1,584 s each on 16 vCPUs (AMD EPYC, Intel Xeon)."]}